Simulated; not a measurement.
{"formula": "Fr4MnSb2Cl12", "space_group": "R-3m", "property": "effective masses", "method": {"name": "r²SCAN+U+rVV10 without spin–orbit coupling or phonons, as the bare bands' conductivity masses, averaged over each edge's carriers at 300 K", "program": "The DFT code and BoltzTraP2 26.3.1", "known_error": "We have no test on magnets, whose masses depend strongly on the functional and the U."}, "notes": ["A carrier's mass is the harmonic mean over directions.", "The distance to the next band is the least at one k-point, among the states within 0.1 eV of the edge.", "The masses are averaged over magnetic domains.", "Spin–orbit coupling on its heavy atoms can change the masses markedly.", "The moments are held in their order, which a real crystal may have lost at 300 K. Another order, even of nearly the same energy, can halve or double a heavy mass.", "The calculated cell is nearly 4 copies of a smaller one. That folds the bands, so the next band can be the same one, brought from another wavevector.", "These masses can depend strongly on the U, and with the same U two codes differed by a quarter in one of our tests. Real carriers in such a crystal may hop as small polarons, which are left out.", "The remaining notes are on the crystal's structure and ground state.", "Nearly all the compounds of Fr from which the hull is built are copies of like elements' compounds, so a missing competing phase is likelier than usual.", "In our tests on five chlorides and bromides, the gap in r²SCAN with a U was up to 1.5 eV too narrow.", "r²SCAN+U+rVV10 can choose the wrong magnetic order, or give one to a crystal that really has none."], "structure": {"cell": {"a": 7.523, "c": 36.602}, "sites": [["Fr", "6c", 0, 0, 0.1236], ["Fr", "6c", 0, 0, 0.374], ["Mn", "3a", 0, 0, 0], ["Sb", "6c", 0, 0, 0.2467], ["Cl", "18h", 0.1587, 0.8413, 0.2086], ["Cl", "18h", 0.1575, 0.8425, 0.96]], "relaxed_in": "r²SCAN+U+rVV10 (U = 1.7 eV on Mn)", "starting_structure": "a guess, made by putting other elements into another crystal's structure, with its cell estimated from like compounds, by learned potentials and a fit to DFT's volumes"}, "values": {"electron_mass_mₑ": 0.78, "electron_masses_by_direction_mₑ": {"in the ab plane": 0.7, "along c": 1.0}, "electron_density_of_states_mass_mₑ": 1.3, "effective_density_of_conduction_states_at_300_K_per_cm3": 3.8e+19, "distance_to_the_next_conduction_band_of_its_spin_eV": 0.18, "hole_mass_mₑ": 1.5, "hole_masses_by_direction_mₑ": {"in the ab plane": 1.0, "along c": 32}, "hole_density_of_states_mass_mₑ": 2.8, "effective_density_of_valence_states_at_300_K_per_cm3": 1.2e+20, "distance_to_the_next_valence_band_of_its_spin_eV": 0.22}, "ground_state": {"method": "r²SCAN+U+rVV10", "program": "dft", "energy_above_hull_meV_per_atom": 0, "magnetic_order": "antiferromagnetic"}, "notes_on_the_results": {"notes": ["The remaining notes are on the crystal's structure and ground state.", "The spins lie 7.5 Å or more apart and hardly couple, so they would be paramagnetic at all but the lowest temperatures."]}, "run_times": {"this_property": ["r²SCAN+U+rVV10 single point with band energies, 9 runs (38 atoms, 64 k-points, spin-polarised): from 2.3 min (bands at 1 k-point) to 20 min (bands at 260 k-points) on 16 vCPUs (Intel Xeon), summing to 1.7 h.", "BoltzTraP2, band interpolation and Boltzmann transport (38 atoms, 12 bands, 403 irreducible k-points): 7 s on 4 vCPUs (AMD EPYC).", "Together these used 27 vCPU-hours."]}}